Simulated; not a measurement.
{"material": "amorphous SiO₂/largely crystalline HfO₂ with an oxide layer of 75% P and 25% Pa", "family": "dipole layers between amorphous silica and largely crystalline hafnia", "design": {"dopant": "P", "codopant": "Pa", "share": 25}, "added_cations_1e14_per_cm2": {"P": 5.44, "Pa": 1.81}, "method": "Learned potentials made this structure. NEP89 quenched the two films, and PET-MAD relaxed them, and then, with every mass set to 25 u, melted the middle of the stack at 5000 K, held it at 3200 K for 4.5 ps, cooled it to 1400 K in 9 ps and then to 100 K, and relaxed it. r²SCAN at 500 eV (PAW, Γ point, dipole correction) then relaxed it for up to 12 steps, towards 0.12 eV/Å. Atoms tagged 0 stayed where the potentials put them, and those tagged 2 moved as one body. The undoped stacks' and crystalline oxides' values were calculated beforehand in the DFT code, with the same PAW files. A threshold shift is the vacuum step of a blank, which is the same stack with a layer of HfO₂, less this stack's. In trials with P alone, no chain of bonds joined the silica to the hafnia in 3 of 16 cells. The shift of such a cell is that of two separate faces with the oxide between them, and not of a bonded gate stack.", "check_against_measurements": "This method missed its check: for six elements, differences between mean shifts were 0.32 V off, where 0.25 was allowed and predicting no change gives 0.44. That supports a large change's direction, and not its size. The other quantities are unchecked. No measured shift was compared for P. No measured shift was compared for Pa.", "limits": "There is no silicon channel, gate metal or fixed charge, and the layer was put at the interface by hand. The potentials have no explicit long-range electrostatics. PET-MAD's energies favour large dipoles more than r²SCAN's do, so it probably exaggerates differences between layers. The slab's free faces can set its gap. The melt's height is fixed by an assumed volume for each oxide, which the added thickness mostly repeats.", "note": "This is one small glass. Its step scatters from glass to glass by 0.6 to 1.2 V, depending on the layer, so only the mean of many is a prediction. A state's shares are as the DFT code divides it among the atoms, and another division would give other shares.", "zero_of_the_shifts": "The blank only adds HfO₂ to HfO₂, which should shift nothing, yet its vacuum step lies 0.26 ± 0.05 V from that of the stack with no layer, for an unknown cause. So the zero of these shifts is unsure by about that much, and those from the blank were mostly more negative than the measured ones.", "threshold_shift_of_all_cells_V": {"mean": -0.594, "standard_error": 0.094, "cells": 126, "mean_from_the_stack_with_no_layer": -0.326}, "r2SCAN": {"vacuum_step_hafnia_less_silica_eV": -0.897, "slab_gap_eV": 2.798, "highest_filled_state_shares": {"O": 0.95, "Si": 0.0, "Hf": 0.05, "P": 0.0, "Pa": 0.0}, "lowest_empty_state_shares": {"O": 0.09, "Si": 0.0, "Hf": 0.0, "P": 0.0, "Pa": 0.91}, "threshold_shift_V": -0.564, "largest_force_left_eV_per_angstrom": 1.014, "dopants": {"P": {"effective_coordination_number": 3.9, "oxygen_bond_angstrom": 1.539, "share_of_its_oxygens_on_Si": 0.27, "share_of_its_oxygens_on_Hf": 0.45}, "Pa": {"effective_coordination_number": 4.3, "oxygen_bond_angstrom": 2.102, "share_of_its_oxygens_on_Si": 0.33, "share_of_its_oxygens_on_Hf": 0.67}}, "Si_O_Si_bridges": 43, "oxygens_on_one_Si": 10, "O_O_bonds": 0}, "structure_from_the_learned_potentials": {"cell_angstrom": [10.5, 10.5, 30.0], "elements": "O Si O O O O O O O O O O O Si Si Si O O Si Si O O O O Si Si O Si Si O Si O Si O O O O Si O Si Si O O O Si O O O O O Si O O O O O O O Si O Si O Si O O Si Si Si Si O O O Hf O O Hf Hf O O O O O O O O O O O O Hf O O O Hf O Hf O O O O O O Hf O Hf O O Hf Hf Hf O O Hf O O O Hf Hf O O O O Hf O Hf Hf O Hf O Hf O Hf O O Hf Hf O O O Hf O O O Hf O O O P O O P O O O O O O P O O O P O P O P O O Pa O O Pa", "tags": "0110011100010000110011011111000110010011100000101001011000011110001100111112112222211121222111121121222111221121222211221121212211222112221112121111111111111111111111111111", "positions_angstrom": [[9.02, 7.674, 6.019], [7.762, 8.851, 14.266], [1.975, 9.506, 9.73], [6.569, 7.898, 8.629], [5.704, 0.952, 7.67], [3.266, 7.369, 10.446], [2.402, 7.832, 12.811], [2.717, 1.433, 9.926], [7.184, 9.766, 6.081], [5.627, 4.313, 5.453], [6.888, 3.154, 7.338], [1.237, 5.996, 14.223], [9.786, 10.264, 5.978], [10.114, 6.482, 6.357], [3.222, 9.884, 6.299], [6.782, 3.162, 5.709], [8.227, 7.326, 14.464], [10.244, 7.578, 12.441], [4.653, 4.762, 6.718], [9.652, 3.538, 5.993], [5.874, 6.067, 10.446], [1.258, 5.64, 11.627], [3.261, 10.345, 7.851], [5.602, 2.561, 9.744], [5.741, 5.465, 11.964], [2.013, 7.912, 9.614], [0.496, 7.586, 10.124], [7.444, 5.889, 14.612], [9.175, 4.836, 8.615], [6.327, 1.685, 5.219], [5.993, 0.391, 6.147], [4.382, 6.242, 12.502], [3.775, 7.66, 11.935], [0.166, 2.249, 5.852], [3.303, 5.57, 6.294], [6.718, 5.887, 13.162], [5.41, 5.811, 7.684], [2.508, 6.942, 6.711], [4.734, 8.97, 11.83], [5.284, 2.469, 11.343], [7.74, 8.784, 9.362], [2.224, 7.022, 8.304], [3.272, 8.268, 6.219], [9.987, 6.098, 7.949], [8.67, 9.215, 6.509], [1.891, 0.118, 5.678], [8.611, 7.847, 10.438], [4.352, 3.371, 7.555], [5.789, 1.011, 11.881], [10.084, 5.055, 5.547], [0.534, 0.724, 6.381], [9.767, 4.536, 10.108], [1.067, 7.062, 6.0], [0.918, 10.185, 14.412], [5.898, 3.847, 11.94], [8.748, 9.251, 8.131], [8.274, 3.358, 5.138], [9.363, 3.619, 7.577], [5.638, 2.512, 8.144], [3.747, 2.65, 11.826], [6.08, 9.906, 11.74], [10.201, 3.974, 12.822], [0.296, 4.35, 11.36], [4.597, 10.316, 5.579], [0.81, 0.624, 8.011], [6.348, 6.304, 8.884], [2.325, 2.084, 11.354], [1.162, 6.756, 12.804], [2.168, 0.381, 8.9], [7.698, 5.417, 8.879], [6.956, 9.279, 12.949], [1.261, 3.161, 10.897], [6.833, 5.867, 18.053], [4.566, 8.163, 15.613], [7.164, 8.821, 21.25], [1.946, 0.912, 24.43], [10.357, 3.874, 18.912], [9.007, 9.874, 14.247], [3.695, 7.311, 24.861], [3.695, 10.118, 24.802], [7.194, 10.12, 24.81], [7.196, 2.061, 24.86], [3.695, 4.868, 24.807], [3.841, 1.105, 21.36], [5.748, 4.219, 18.839], [4.225, 8.791, 20.945], [8.935, 4.915, 22.854], [8.343, 4.551, 14.67], [8.944, 7.636, 23.046], [8.944, 0.914, 24.432], [5.444, 10.163, 22.848], [6.031, 6.556, 19.859], [6.848, 3.744, 21.126], [2.032, 2.324, 16.927], [0.578, 5.814, 18.992], [1.945, 6.163, 24.434], [3.209, 8.958, 18.296], [8.539, 7.19, 18.566], [8.934, 10.164, 22.848], [9.958, 5.768, 16.315], [7.193, 4.87, 24.815], [5.444, 4.914, 22.853], [5.446, 0.913, 24.434], [2.531, 4.275, 16.121], [4.317, 7.63, 19.319], [1.844, 7.086, 16.717], [3.695, 2.059, 24.86], [0.196, 3.499, 23.334], [9.08, 0.828, 20.988], [10.452, 7.314, 17.476], [1.943, 4.91, 22.852], [0.075, 7.416, 21.204], [3.697, 8.748, 23.331], [1.946, 2.384, 23.042], [5.445, 7.636, 23.049], [1.942, 10.159, 22.847], [5.137, 4.812, 20.714], [5.31, 0.008, 20.844], [0.193, 10.118, 24.8], [0.196, 7.311, 24.86], [9.376, 9.737, 19.961], [0.51, 4.076, 20.946], [0.196, 8.748, 23.33], [6.901, 9.796, 10.321], [7.195, 3.504, 23.337], [2.139, 1.919, 20.774], [7.197, 7.312, 24.862], [3.696, 3.5, 23.334], [0.34, 1.442, 21.48], [7.218, 2.845, 19.317], [0.197, 2.059, 24.859], [8.944, 6.165, 24.437], [5.448, 2.386, 23.048], [7.048, 1.144, 20.567], [8.756, 7.994, 20.415], [5.446, 6.164, 24.438], [8.945, 2.388, 23.046], [0.194, 4.869, 24.805], [8.299, 4.477, 18.488], [1.364, 5.91, 20.912], [3.595, 3.632, 21.195], [1.945, 7.633, 23.044], [9.172, 2.314, 19.548], [7.195, 8.753, 23.334], [1.842, 0.31, 17.315], [9.867, 0.93, 16.026], [4.383, 6.21, 17.677], [1.944, 9.818, 18.494], [4.085, 2.107, 17.11], [3.367, 0.332, 14.252], [2.003, 0.806, 14.034], [10.036, 9.792, 11.154], [1.593, 2.079, 14.843], [4.832, 0.514, 18.916], [6.578, 5.914, 16.004], [5.092, 10.445, 16.531], [1.972, 0.12, 19.779], [5.574, 8.946, 16.415], [0.186, 3.295, 16.976], [3.32, 6.209, 20.369], [5.884, 8.362, 17.795], [10.103, 10.153, 15.339], [0.816, 8.794, 18.567], [5.147, 1.135, 17.576], [10.142, 8.855, 16.153], [9.989, 8.337, 11.065], [1.681, 1.133, 12.515], [6.53, 1.762, 17.648], [3.349, 6.159, 15.898], [1.719, 2.77, 18.92], [6.89, 9.144, 15.631], [10.406, 4.276, 14.977]]}, "structure_after_r2SCAN": {"cell_angstrom": [10.5, 10.5, 30.0], "elements": "O Si O O O O O O O O O O O Si Si Si O O Si Si O O O O Si Si O Si Si O Si O Si O O O O Si O Si Si O O O Si O O O O O Si O O O O O O O Si O Si O Si O O Si Si Si Si O O O Hf O O Hf Hf O O O O O O O O O O O O Hf O O O Hf O Hf O O O O O O Hf O Hf O O Hf Hf Hf O O Hf O O O Hf Hf O O O O Hf O Hf Hf O Hf O Hf O Hf O O Hf Hf O O O Hf O O O Hf O O O P O O P O O O O O O P O O O P O P O P O O Pa O O Pa", "tags": "0110011100010000110011011111000110010011100000101001011000011110001100111112112222211121222111121121222111221121222211221121212211222112221112121111111111111111111111111111", "positions_angstrom": [[9.02, 7.674, 6.019], [7.984, 9.247, 13.948], [2.122, 9.536, 9.801], [6.569, 7.898, 8.629], [5.704, 0.952, 7.67], [3.221, 7.333, 10.484], [2.496, 7.953, 12.857], [2.662, 1.544, 9.845], [7.184, 9.766, 6.081], [5.627, 4.313, 5.453], [6.888, 3.154, 7.338], [1.049, 6.266, 14.123], [9.786, 10.264, 5.978], [10.114, 6.482, 6.357], [3.222, 9.884, 6.299], [6.782, 3.162, 5.709], [8.427, 7.729, 14.282], [10.345, 8.001, 12.305], [4.653, 4.762, 6.718], [9.652, 3.538, 5.993], [5.817, 6.105, 10.411], [1.169, 5.923, 11.548], [3.261, 10.345, 7.851], [5.744, 2.692, 9.731], [5.819, 5.601, 11.955], [2.031, 7.942, 9.596], [0.436, 7.767, 9.947], [7.489, 6.385, 14.469], [9.175, 4.836, 8.615], [6.327, 1.685, 5.219], [5.993, 0.391, 6.147], [4.478, 6.387, 12.551], [3.824, 7.758, 11.905], [0.166, 2.249, 5.852], [3.303, 5.57, 6.294], [6.919, 6.21, 12.956], [5.41, 5.811, 7.684], [2.508, 6.942, 6.711], [4.758, 9.071, 11.713], [5.361, 2.643, 11.312], [7.692, 8.857, 9.322], [2.224, 7.022, 8.304], [3.272, 8.268, 6.219], [9.987, 6.098, 7.949], [8.67, 9.215, 6.509], [1.891, 0.118, 5.678], [8.582, 8.022, 10.457], [4.352, 3.371, 7.555], [5.753, 1.144, 11.829], [10.084, 5.055, 5.547], [0.534, 0.724, 6.381], [9.718, 4.601, 10.117], [1.067, 7.062, 6.0], [1.02, 10.838, 14.422], [6.003, 3.978, 12.013], [8.748, 9.251, 8.131], [8.274, 3.358, 5.138], [9.363, 3.619, 7.577], [5.638, 2.512, 8.144], [3.805, 2.938, 11.622], [6.066, 10.061, 11.58], [10.2, 4.172, 12.756], [0.304, 4.554, 11.313], [4.597, 10.316, 5.579], [0.81, 0.624, 8.011], [6.348, 6.304, 8.884], [2.376, 2.381, 11.188], [1.124, 7.027, 12.728], [2.168, 0.381, 8.9], [7.698, 5.417, 8.879], [7.064, 9.436, 12.669], [1.393, 3.528, 10.735], [6.86, 6.916, 17.786], [4.708, 8.924, 15.186], [7.202, 9.928, 20.892], [1.967, 2.054, 24.095], [10.385, 4.987, 18.466], [9.2, 10.296, 13.756], [3.716, 8.453, 24.527], [3.716, 11.26, 24.468], [7.215, 11.262, 24.475], [7.218, 3.204, 24.526], [3.717, 6.011, 24.473], [4.024, 2.226, 20.603], [5.747, 5.263, 18.523], [4.227, 9.877, 20.695], [8.956, 6.058, 22.519], [8.365, 5.072, 14.751], [8.965, 8.779, 22.712], [8.966, 2.057, 24.098], [5.465, 11.306, 22.514], [6.048, 7.611, 19.55], [6.868, 4.863, 20.807], [2.26, 3.118, 16.845], [0.796, 6.88, 18.646], [1.967, 7.305, 24.1], [3.147, 9.931, 17.97], [8.606, 8.168, 18.237], [8.955, 11.306, 22.513], [10.195, 6.167, 16.442], [7.214, 6.013, 24.481], [5.465, 6.057, 22.518], [5.468, 2.056, 24.099], [2.717, 4.995, 16.048], [4.374, 8.769, 19.072], [1.775, 8.104, 16.039], [3.716, 3.201, 24.525], [0.217, 4.642, 23.0], [9.157, 1.935, 20.632], [10.507, 8.098, 17.124], [1.964, 6.053, 22.517], [0.08, 8.454, 20.87], [3.718, 9.891, 22.996], [1.967, 3.527, 22.708], [5.467, 8.778, 22.714], [1.964, 11.302, 22.512], [5.132, 5.902, 20.387], [5.516, 1.022, 20.543], [0.214, 11.261, 24.465], [0.217, 8.453, 24.525], [9.432, 10.83, 19.618], [0.473, 5.211, 20.559], [0.217, 9.89, 22.995], [6.818, 9.957, 10.133], [7.216, 4.647, 23.002], [2.187, 2.944, 20.465], [7.218, 8.455, 24.528], [3.717, 4.642, 22.999], [0.382, 2.522, 21.193], [7.254, 3.928, 19.042], [0.218, 3.202, 24.524], [8.965, 7.307, 24.103], [5.469, 3.529, 22.713], [7.115, 2.284, 20.311], [8.822, 9.086, 20.039], [5.468, 7.306, 24.103], [8.967, 3.53, 22.711], [0.215, 6.011, 24.47], [8.313, 5.543, 18.261], [1.409, 6.985, 20.591], [3.582, 4.733, 20.89], [1.966, 8.776, 22.71], [9.224, 3.416, 19.209], [7.216, 9.896, 22.999], [1.625, 1.167, 17.037], [9.599, 1.803, 15.244], [4.136, 7.228, 17.43], [1.832, 10.707, 18.228], [4.159, 2.498, 17.161], [3.442, 1.053, 14.23], [2.065, 1.464, 13.988], [10.027, 10.057, 10.817], [1.671, 2.803, 14.703], [5.421, 0.683, 18.502], [6.5, 6.615, 15.735], [5.517, 11.198, 16.08], [1.88, 1.071, 19.476], [5.772, 9.629, 15.976], [0.244, 3.749, 16.817], [3.387, 7.334, 20.096], [6.01, 8.998, 17.349], [10.018, 10.914, 14.973], [0.793, 9.578, 18.307], [5.436, 1.683, 17.326], [9.892, 9.81, 16.037], [9.999, 8.602, 10.884], [1.707, 1.616, 12.458], [6.617, 2.653, 17.45], [3.354, 6.942, 15.654], [1.851, 3.814, 18.67], [7.136, 9.687, 15.261], [10.364, 4.522, 14.903]]}, "run_times": ["melt and quench of 2 cells with the learned potential PET-MAD, 64 runs (172 atoms): 2,131 to 17,304 s each on 4 vCPUs (AMD EPYC, Intel Xeon).", "r²SCAN relaxation, 128 runs (172 atoms): 285 to 2,963 s each on 16 vCPUs (AMD EPYC, Intel Xeon).", "HSE06 single point, 4 runs (172 atoms): 396 to 627 s each on 16 vCPUs (AMD EPYC)."]}